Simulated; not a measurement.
{"formula": "Cr5Rh6Ga", "space_group": "Immm", "property": "electric field gradients and quadrupole couplings", "method": {"name": "r²SCAN", "program": "dft", "known_error": "In our tests on 74 crystals, none a known magnet or with a U, 83 quadrupole couplings lay typically 10% from the measured ones, but small ones can be far off, and in four salts with nearly degenerate d orbitals Fe's Mössbauer splittings were mostly 1.6 to 3 times too large."}, "notes": ["The gradients are for atoms at rest. Vzz is the tensor's principal value of largest size. A coupling is the size of eQVzz/h, for the isotope's tabulated quadrupole moment Q (Stone, IAEA, INDC(NDS)-0833, 2021). A site's number counts its element's sites in the structure's order.", "The gradients are those of the magnetic state, whose order, uneven filling of the orbitals or slight distortion can give a site a gradient or an asymmetry that the structure's symmetry forbids. Where it makes a site's atoms differ, the largest is given. An NQR line leaves out the hyperfine field of that order, which would split it.", "The remaining notes are on the crystal's structure and ground state.", "r²SCAN puts the magnetic metals Cr, Fe and Co too low in energy beside many of their compounds, so one that has been made can seem unstable, most of all where that element is among its competing phases.", "r²SCAN can give a metal moments that are too large, or that the real one lacks, and can choose the wrong order.", "r²SCAN's large moments on Cr made several metals' volumes over 5% too large in our tests."], "caution": "Some of these results are doubtful; see the notes after them.", "values": {"sites": {"Cr1": {"Vzz_1e21_V_per_m2": -0.82, "asymmetry": 0.04, "isotope": "53Cr", "quadrupole_coupling_size_MHz": 2.96, "highest_NQR_line_MHz": 1.48}, "Cr2": {"Vzz_1e21_V_per_m2": 0.6, "asymmetry": 0.95, "isotope": "53Cr", "quadrupole_coupling_size_MHz": 2.18, "highest_NQR_line_MHz": 1.25}, "Cr3": {"Vzz_1e21_V_per_m2": -1.08, "asymmetry": 0.39, "isotope": "53Cr", "quadrupole_coupling_size_MHz": 3.93, "highest_NQR_line_MHz": 2.01}, "Rh1": {"Vzz_1e21_V_per_m2": 2.95, "asymmetry": 0.51}, "Rh2": {"Vzz_1e21_V_per_m2": 4.05, "asymmetry": 0.17}, "Ga": {"Vzz_1e21_V_per_m2": 1.32, "asymmetry": 0.69, "Vzz_axis": "along c", "isotope": "69Ga", "quadrupole_coupling_size_MHz": 5.46, "highest_NQR_line_MHz": 2.94}}}, "structure": {"cell": {"a": 3.92, "b": 7.09, "c": 11.748}, "sites": [["Cr", "2a", 0, 0, 0], ["Cr", "4i", 0, 0, 0.3224], ["Cr", "4j", 0.5, 0, 0.1588], ["Rh", "4h", 0, 0.2338, 0.5], ["Rh", "8l", 0, 0.2574, 0.1664], ["Ga", "2d", 0.5, 0, 0.5]], "relaxed_in": "r²SCAN", "starting_structure": "a calculated one from the Alexandria database"}, "ground_state": {"method": "r²SCAN", "program": "dft", "energy_above_hull_meV_per_atom": 21, "magnetic_order": "antiferromagnetic"}, "notes_on_the_results": {"notes": ["By Löwdin's projections, Ga's p orbital along the axis of Vzz holds 0.85 electrons, and the two across it 0.84 each on average. These counts move charge from anions to cations, so they compare only between sites with like neighbours, and to about 0.03 electron. In our tests an imbalance of under 0.2 electron followed the gradient poorly.", "At Cr1, Cr2, Cr3, Rh1 and Rh2, a coarser mesh of k-points may change the gradient by up to a quarter, or by 0.04 × 10²¹ V/m² where it is small.", "Where the asymmetry is near 1, Vzz's sign and axis say little."]}, "run_times": {"this_property": ["r²SCAN single point with electric field gradients, 2 runs (24 atoms, spin-polarised): 54 s (270 k-points) and 1.9 min (576 k-points) on 16 vCPUs (AMD EPYC).", "r²SCAN single point (24 atoms, 270 k-points, spin-polarised): 63 s on 16 vCPUs (AMD EPYC).", "Together these used 61 vCPU-minutes."]}}